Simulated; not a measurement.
{"formula": "Pr2O2Te", "space_group": "I4/mmm", "property": "Seebeck coefficient against doping and temperature", "of": {"carriers": "electrons"}, "method": {"name": "Boltzmann equation at a constant relaxation time, on r²SCAN's bands with spin–orbit coupling", "program": "VASP 6.6.1 and BoltzTraP2 26.3.1", "known_error": "In our only tests with gaps over 1 eV in r²SCAN, on three oxides and TiCoSb, whose gaps reach 2.2 eV, it fell short of all 14 measured coefficients, typically by a third."}, "notes": ["The bands are VASP's, with its own PAW files, since our DFT code can't give spin–orbit coupling with the PAW files that we made to hold 4f in the core. So their gap without the coupling can differ from the ground state's.", "BoltzTraP2 interpolated the bands from 365 k-points that symmetry leaves distinct, and misses further points near the edges by about 1 meV.", "Each mass is that of one parabolic band with as many electrons and the same conductivity or Seebeck coefficient.", "The values without an axis are for grains of all orientations side by side.", "While one sign of carrier conducts, the coefficient depends on how the relaxation time changes with energy, and not on its length. The second set of values has scattering in proportion to the density of states, which in doped crystals missed measurements by more, nearly always falling short, and sometimes had the wrong sign.", "Doping only moves the Fermi level in the static crystal's bands, which is crude at 10²¹ per cm³. Phonon drag and polarons are left out, and whether the crystal can be so doped or so heated isn't calculated.", "The remaining notes are on the crystal's structure and ground state.", "Pr is calculated as trivalent, with its 4f electrons held in the core, so their moment and levels are left out. Its PAW file is pslibrary's, regenerated with an added f projector that was set by agreement with VASP.", "Pr's filled 4f level can really lie above the anions' bands, and narrow the gap greatly.", "The gap in r²SCAN is usually too narrow, unless a real 4f level lies inside it.", "With spin–orbit coupling a gap in r²SCAN is usually too narrow, so it needn't be nearer the real one than the gap without.", "The ground state's values with spin–orbit coupling are our DFT code's without it, plus the changes that VASP finds in r²SCAN, since our DFT code can't add it with our PAW files that hold 4f electrons in the core."], "caution": "Some of these results are doubtful; see the notes after them.", "values": {"net_doping_per_cm3": [1e+18, 1e+19, 1e+20, 1e+21], "seebeck_coefficient_microvolt_per_K": {"300 K": [-722, -524, -326, -128], "600 K": [-772, -573, -374, -170], "900 K": [-796, -598, -399, -194]}, "seebeck_coefficient_with_scattering_by_density_of_states_microvolt_per_K": {"300 K": [-743, -545, -351, -160], "600 K": [-802, -604, -405, -196], "900 K": [-818, -620, -420, -211]}, "seebeck_coefficient_by_axis_microvolt_per_K": {"a": {"300 K": [-735, -536, -338, -135], "600 K": [-779, -580, -381, -174], "900 K": [-801, -602, -403, -198]}, "c": {"300 K": [-654, -455, -256, -52], "600 K": [-693, -495, -296, -90], "900 K": [-716, -517, -318, -114]}}, "conductivity_over_relaxation_time_1e18_per_ohm_m_s": {"300 K": [0.0089, 0.089, 0.89, 9.5], "600 K": [0.01, 0.1, 1.0, 11], "900 K": [0.011, 0.11, 1.1, 12]}, "conductivity_over_relaxation_time_by_axis_1e18_per_ohm_m_s": {"a": {"300 K": [0.011, 0.11, 1.1, 13], "600 K": [0.014, 0.14, 1.4, 16], "900 K": [0.016, 0.16, 1.6, 17]}, "c": {"300 K": [0.004, 0.04, 0.38, 2.4], "600 K": [0.0025, 0.025, 0.24, 1.8], "900 K": [0.0019, 0.019, 0.19, 1.5]}}, "fermi_level_above_the_conduction_band_bottom_eV": {"300 K": [-0.16, -0.1, -0.04, 0.05], "600 K": [-0.35, -0.23, -0.11, 0.04], "900 K": [-0.55, -0.38, -0.19, 0.02]}, "conductivity_mass_in_electron_masses": {"300 K": [3.2, 3.2, 3.2, 3.0], "600 K": [2.8, 2.8, 2.8, 2.6], "900 K": [2.5, 2.5, 2.5, 2.3]}, "seebeck_mass_in_electron_masses": {"300 K": [5.9, 5.9, 5.8, 4.9], "600 K": [4.3, 4.3, 4.3, 3.7], "900 K": [3.5, 3.5, 3.4, 3.1]}, "highest_power_factor_over_relaxation_time_1e10_W_per_m_K2_s": {"300 K": 16, "600 K": 32, "900 K": 46}, "doping_at_that_power_factor_per_cm3": {"300 K": 7e+20, "600 K": 1e+21, "900 K": 1e+21}, "seebeck_coefficient_at_that_power_factor_microvolt_per_K": {"300 K": -166, "600 K": -170, "900 K": -194}, "gap_of_these_bands_eV": 1.94}, "structure": {"cell": {"a": 4.097, "c": 13.063}, "sites": [["Pr", "4e", 0, 0, 0.3406], ["O", "4d", 0, 0.5, 0.25], ["Te", "2a", 0, 0, 0]], "relaxed_in": "r²SCAN", "starting_structure": "a measured one from the Crystallography Open Database"}, "ground_state": {"method": "r²SCAN", "program": "our DFT code", "energy_above_hull_meV_per_atom": 0, "magnetic_order_without_4f_moments": "none"}, "notes_on_the_results": {"notes": ["The bands have a gap of 1.94 eV, against a gap of 2.06 eV without spin–orbit coupling. The 4f electrons of Pr are held in the core. That leaves out their moments, which would scatter the carriers, and their levels, which may lie in the gap and trap them.", "Within 0.3 eV of their bottom, the conduction bands have minima at a point near k = (0.42, 0.42, 1) (4 valleys) and at the zone-boundary point k = (0, 0, 1) (one valley, 0.29 eV higher). Here k is in the reciprocal axes of the conventional cell. Valleys with a barrier of under 15 meV between them count as one.", "The highest power factor is sought among the dopings of 10¹⁷ to 10²¹ per cm³ that give the coefficient the carriers' own sign, and leave the Fermi level within 0.5 eV of the gap. At 600 and 900 K it is still rising at one of those limits.", "The remaining notes are on the crystal's structure and ground state.", "The ground state's band edges weren't searched for again with spin–orbit coupling, so its gap with that may be too wide."]}, "run_times": {"this_property": ["VASP, r²SCAN single point, 2 runs (5 atoms): 32 s (75 k-points, light settings) and 44 s (200 k-points) on 4 vCPUs.", "VASP, r²SCAN single point with band energies (5 atoms, 100 k-points, bands at 93 k-points): 2.0 min on 4 vCPUs (AMD EPYC).", "VASP, r²SCAN+SOC single point with band energies, 3 runs (5 atoms, 100 k-points): from 9.8 min (bands at 48 k-points) to 31 min (bands at 185 k-points) on 4 vCPUs (AMD EPYC), summing to 70 min.", "BoltzTraP2, band interpolation and Boltzmann transport (5 atoms, 5 bands, 365 irreducible k-points): 6 s on 4 vCPUs (AMD EPYC).", "BoltzTraP2, band interpolation and search for valleys (5 atoms, 5 bands, 365 irreducible k-points): 4 s on 4 vCPUs (AMD EPYC).", "Together these used 4.9 vCPU-hours."]}}